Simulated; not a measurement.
{"formula": "Cu5Sn", "space_group": "Cmmm", "property": "relaxed structure and formation energy", "method": {"name": "r²SCAN", "program": "dft", "known_error": "On alloys and other crystals with few anions or none in our tests, it missed measured formation enthalpies by 0.05 eV per atom and volumes by 1.5% on average. Its competing phases and elements may have used any of our builds. Put on one zero, their energies agreed within 0.13 meV per atom in nine of ten, but about one magnetic run in fifty ended in another state."}, "notes": ["The values with spin–orbit coupling rest on a further run, with no atom moved. All the others leave it out.", "The hull is built from a list of measured and predicted phases of these elements, in the same method. Most of those were relaxed by a learned potential and then loosely by DFT, which in a few left the potential's cell as it was.", "In our tests the cohesive energies of 22 transition metals missed by 0.4 eV per atom on average, and a compound carries its elements' errors in proportion.", "The states at the Fermi level are averaged over about 0.1 eV.", "A label such as Cu1 counts that element's sites, in the structure's order.", "The formation energy is relative to fcc Cu and grey Sn.", "r²SCAN puts grey tin, the reference for Sn, about 0.1 eV per atom too far below white tin, the metal (against the real difference in Mehl et al., arXiv:2010.07168). So a metal's formation energy can be about 0.1 eV too high for each Sn atom, as our fit to measured intermetallics also finds, with a wide scatter. That changes its energy above the hull only where elemental Sn is a competing phase."], "values": {"formation_energy_eV_per_atom": 0.051, "energy_above_hull_meV_per_atom": 51, "cohesive_energy_eV_per_atom": 3.74, "band_gap_eV": 0.0, "states_at_fermi_level_per_eV_per_atom": 0.27, "unenhanced_sommerfeld_coefficient_mJ_per_K2_per_mol_of_atoms": 0.64, "density_g_per_cm3": 9.19, "volume_Å3_per_atom": 13.15, "magnetic_order": "none", "formation_energy_with_spin_orbit_eV_per_atom": 0.052, "band_gap_with_spin_orbit_eV": 0.0, "states_at_fermi_level_with_spin_orbit_per_eV_per_atom": 0.27, "dimensions_of_bonding": 3, "is_polar": false, "nearest_neighbours_Å": {"Cu–Cu": 2.5, "Cu–Sn": 2.67}, "neighbours": {"Cu1": "8 Cu (4 at 2.66 and 4 at 2.69 Å) and 4 Sn at 2.71 Å [cuboctahedron]", "Cu2": "10 Cu at 2.50 to 2.71 Å and 2 Sn at 2.69 Å [cuboctahedron]", "Cu3": "10 Cu at 2.51 to 2.71 Å and 2 Sn at 2.67 Å [cuboctahedron]", "Sn": "12 Cu (4 at 2.67, 4 at 2.69 and 4 at 2.71 Å) [cuboctahedron]"}, "shortest_distances_of_other_pairs_Å": {"Sn–Sn": 3.82}, "lowest_mixture_of_other_formulas": [{"formula": "Cu", "share_of_atoms": 0.833}, {"formula": "Sn", "share_of_atoms": 0.167}], "energy_above_that_mixture_meV_per_atom": 51}, "measured": ["Measured on SnCu5 (phase not stated): band gap 0 eV (metallic, no gap)."], "structure": {"cell": {"a": 3.842, "b": 10.754, "c": 3.818}, "sites": [["Cu", "2a", 0, 0, 0], ["Cu", "4i", 0, 0.3244, 0], ["Cu", "4j", 0, 0.1727, 0.5], ["Sn", "2c", 0.5, 0, 0.5]], "relaxed_in": "r²SCAN", "before_relaxation": {"source": "a calculated one from the Alexandria database", "space_group": "Cmmm", "cell": {"a": 3.888, "b": 11.029, "c": 3.83}, "sites": [["Cu", "2a", 0, 0, 0], ["Cu", "4i", 0, 0.3243, 0], ["Cu", "4j", 0, 0.1723, 0.5], ["Sn", "2c", 0.5, 0, 0.5]]}}, "notes_on_the_results": {"notes": ["DFT reaches this structure both by itself and after a learned potential has taken the relaxation's first steps. No distortion of lower symmetry was looked for, except any that an order of spins or orbitals brings, so the crystal may be unstable against one.", "Another structure of this formula, one from our own calculations in space group P-62m, lies 9 meV per atom below the crystal. That structure has a formation energy of 0.042 eV per atom and 13.2 Å³ per atom, and is listed with 6 atoms in its primitive cell. On its own mesh of k-points, that structure's gap is zero in r²SCAN.", "No lower state came from starting with parallel spins."]}, "run_times": {"relaxation_and_ground_state": ["The learned potential PET-MAD, first guess at the structure, which DFT may not use (6 atoms): 11 s on 4 vCPUs (AMD EPYC).", "r²SCAN single point, 6 runs (6 atoms): from 11 s (120 k-points, spin-polarised) to 30 s (1,200 k-points) on 4 vCPUs (Intel Xeon), summing to 93 s.", "r²SCAN relaxation, 3 runs (6 atoms): from 12 s (200 k-points, 5 steps) to 34 s (504 k-points, 11 steps) on 4 vCPUs (Intel Xeon), summing to 70 s.", "r²SCAN relaxation (6 atoms, 1,200 k-points, 5 steps): 12 s on 16 vCPUs (Intel Xeon).", "r²SCAN single point with band energies (6 atoms, 576 k-points, bands at 436 k-points): 12 s on 16 vCPUs (Intel Xeon).", "r²SCAN single point with density of states (6 atoms, 256 k-points, 2,048-point k-mesh for the density of states): 31 s on 4 vCPUs (Intel Xeon).", "r²SCAN+SOC single point with density of states (6 atoms, 256 k-points, 2,048-point k-mesh for the density of states): 31 s on 16 vCPUs (Intel Xeon).", "Together these used 28 vCPU-minutes."]}}